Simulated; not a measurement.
{"material": "amorphous SiO₂/largely crystalline HfO₂ with an oxide layer of Ta", "family": "dipole layers between amorphous silica and largely crystalline hafnia", "design": {"dopant": "Ta", "codopant": null, "share": 50}, "added_cations_1e14_per_cm2": {"Ta": 7.26}, "method": "Learned potentials made this structure. NEP89 quenched the two films, and PET-MAD relaxed them, and then, with every mass set to 25 u, melted the middle of the stack at 5000 K, held it at 3200 K for 4.5 ps, cooled it to 1400 K in 9 ps and then to 100 K, and relaxed it. r²SCAN at 500 eV (PAW, Γ point, dipole correction) then relaxed it for up to 12 steps, towards 0.12 eV/Å. Atoms tagged 0 stayed where the potentials put them, and those tagged 2 moved as one body. The undoped stacks' and crystalline oxides' values were calculated beforehand in the DFT code, with the same PAW files. A threshold shift is the vacuum step of a blank, which is the same stack with a layer of HfO₂, less this stack's.", "check_against_measurements": "This method missed its check: for six elements, differences between mean shifts were 0.32 V off, where 0.25 was allowed and predicting no change gives 0.44. That supports a large change's direction, and not its size. The other quantities are unchecked.", "limits": "There is no silicon channel, gate metal or fixed charge, and the layer was put at the interface by hand. The potentials have no explicit long-range electrostatics. PET-MAD's energies favour large dipoles more than r²SCAN's do, so it probably exaggerates differences between layers. The slab's free faces can set its gap. The melt's height is fixed by an assumed volume for each oxide, which the added thickness mostly repeats.", "note": "This is one small glass. Its step scatters from glass to glass by 0.6 to 1.2 V, depending on the layer, so only the mean of many is a prediction. A state's shares are as the DFT code divides it among the atoms, and another division would give other shares.", "zero_of_the_shifts": "The blank only adds HfO₂ to HfO₂, which should shift nothing, yet its vacuum step lies 0.26 ± 0.05 V from that of the stack with no layer, for an unknown cause. So the zero of these shifts is unsure by about that much, and those from the blank were mostly more negative than the measured ones. This layer's mean shift is negative from the blank and positive from the stack with no layer, so the calculation doesn't show which way it moves a threshold.", "threshold_shift_of_all_cells_V": {"mean": -0.119, "standard_error": 0.067, "cells": 127, "mean_from_the_stack_with_no_layer": 0.142}, "r2SCAN": {"vacuum_step_hafnia_less_silica_eV": -0.09, "slab_gap_eV": 2.928, "highest_filled_state_shares": {"Si": 0.0, "O": 0.96, "Hf": 0.04, "Ta": 0.0}, "lowest_empty_state_shares": {"Si": 0.01, "O": 0.35, "Hf": 0.02, "Ta": 0.62}, "threshold_shift_V": -1.885, "largest_force_left_eV_per_angstrom": 0.086, "dopants": {"Ta": {"effective_coordination_number": 4.72, "oxygen_bond_angstrom": 1.932, "share_of_its_oxygens_on_Si": 0.2, "share_of_its_oxygens_on_Hf": 0.66}}, "Si_O_Si_bridges": 43, "oxygens_on_one_Si": 10, "O_O_bonds": 0}, "structure_from_the_learned_potentials": {"cell_angstrom": [10.5, 10.5, 30.0], "elements": "Si Si O O O Si O Si Si O O Si O O Si O O O O O O Si O O Si Si Si Si O O O Si O O O O Si O Si O O O O O Si O O O Si O O Si O Si O O Si O O O Si O Si O O O O O Si O Si O O O O Hf O Hf O Hf O O Hf O Hf Hf O O Hf O O O Hf O Hf O Hf O O O Hf O Hf O Hf Hf O Hf O O O O O O O O O O O O Hf O O O O Hf Hf O O Hf O O O Hf Hf Hf O Hf O O Hf O O O O O O Ta Ta O O O Ta O O Ta O O Ta O O O Ta O O Ta O O O Ta O O", "tags": "0110110001000111101101101011110110011101111111001001001110100000110001002121111122221222211212122111112211122121112121212212121212222122211122111111111111111111111111111111", "positions_angstrom": [[5.265, 9.789, 6.311], [7.49, 5.818, 9.335], [9.432, 6.896, 17.283], [4.364, 3.748, 6.716], [8.606, 5.421, 10.433], [0.978, 7.242, 11.91], [2.082, 4.79, 7.366], [4.171, 7.804, 8.324], [0.012, 1.104, 7.038], [2.952, 1.156, 12.748], [4.382, 6.175, 8.044], [0.307, 8.926, 6.046], [2.952, 1.602, 7.521], [7.37, 4.535, 19.318], [9.085, 8.891, 11.326], [8.277, 2.182, 18.896], [3.662, 5.846, 11.906], [5.263, 8.869, 7.688], [10.364, 4.275, 11.74], [7.676, 8.458, 11.967], [6.665, 4.502, 8.836], [3.773, 7.414, 11.429], [1.782, 2.941, 9.223], [0.81, 10.486, 6.149], [9.872, 1.039, 12.34], [8.231, 9.89, 6.283], [7.556, 5.52, 14.032], [6.55, 7.336, 11.743], [1.036, 6.186, 13.126], [0.567, 1.728, 11.524], [0.596, 0.721, 8.536], [3.88, 4.254, 11.75], [0.692, 3.88, 14.26], [3.448, 6.298, 5.675], [4.139, 8.991, 5.385], [10.295, 8.292, 12.202], [2.165, 1.853, 11.508], [6.73, 2.847, 10.934], [2.056, 1.378, 8.854], [2.363, 8.058, 11.863], [9.253, 8.325, 9.845], [0.086, 0.333, 13.59], [6.522, 6.83, 10.181], [10.447, 2.33, 16.584], [10.185, 5.097, 10.344], [2.492, 3.435, 11.688], [1.498, 8.148, 5.255], [10.365, 4.466, 8.842], [1.138, 10.451, 14.746], [6.758, 9.815, 5.624], [2.825, 8.132, 7.466], [5.844, 3.441, 9.701], [8.307, 6.558, 8.136], [2.994, 7.885, 5.858], [3.917, 7.877, 9.888], [2.723, 0.928, 10.253], [0.041, 4.914, 13.231], [8.932, 0.849, 6.675], [9.151, 10.491, 11.356], [9.318, 9.075, 5.357], [3.603, 5.219, 6.936], [0.397, 2.699, 6.927], [4.455, 2.186, 7.322], [5.073, 0.924, 6.485], [4.572, 4.178, 10.309], [0.662, 6.402, 10.528], [5.297, 2.321, 8.721], [10.45, 8.149, 7.464], [1.056, 3.74, 8.036], [5.117, 7.987, 12.115], [9.045, 8.014, 8.294], [8.076, 9.159, 7.716], [2.078, 5.723, 24.685], [3.547, 6.031, 19.68], [9.073, 5.723, 24.682], [6.138, 7.367, 16.641], [1.511, 9.644, 20.908], [5.51, 5.359, 19.214], [6.81, 6.068, 12.699], [7.41, 2.947, 20.671], [9.066, 2.913, 24.741], [2.072, 0.472, 24.691], [0.324, 1.764, 24.319], [0.328, 0.511, 22.736], [1.573, 3.226, 15.838], [9.08, 9.602, 23.222], [9.078, 0.474, 24.693], [0.323, 3.237, 22.933], [3.825, 7.013, 24.317], [2.003, 1.304, 15.145], [6.024, 1.072, 17.905], [5.575, 8.162, 24.744], [7.38, 7.965, 20.511], [5.571, 0.472, 24.678], [9.483, 8.914, 17.041], [7.333, 0.505, 22.735], [2.076, 4.35, 23.214], [9.053, 4.132, 21.193], [3.409, 1.064, 19.606], [2.08, 3.502, 21.007], [3.895, 7.598, 20.962], [5.59, 4.073, 21.119], [9.07, 4.348, 23.216], [7.311, 5.759, 22.735], [0.39, 7.859, 20.637], [4.017, 2.819, 20.548], [8.846, 0.292, 17.539], [5.568, 4.352, 23.218], [2.078, 2.915, 24.742], [4.682, 6.158, 17.444], [2.075, 8.165, 24.743], [8.433, 4.204, 17.018], [0.014, 9.274, 18.84], [5.558, 9.183, 21.124], [7.33, 8.483, 22.932], [2.411, 9.448, 14.509], [5.57, 5.72, 24.696], [9.118, 9.184, 21.095], [3.813, 0.503, 22.73], [1.962, 4.642, 17.188], [5.576, 9.594, 23.214], [5.568, 2.913, 24.742], [2.039, 7.241, 21.454], [3.826, 8.479, 22.925], [7.492, 9.036, 16.249], [3.82, 1.763, 24.311], [0.156, 3.046, 20.565], [3.822, 3.227, 22.917], [5.156, 9.243, 17.426], [7.324, 7.012, 24.319], [0.328, 8.483, 22.922], [0.33, 5.76, 22.73], [7.318, 3.233, 22.923], [9.12, 0.254, 19.634], [0.328, 7.016, 24.313], [2.077, 9.601, 23.216], [3.829, 5.756, 22.733], [5.256, 10.357, 19.465], [4.397, 3.69, 18.887], [10.304, 4.365, 19.008], [7.321, 1.766, 24.313], [9.08, 8.163, 24.745], [5.758, 6.733, 20.721], [7.091, 3.95, 14.076], [3.565, 3.218, 15.18], [1.193, 6.899, 18.96], [9.086, 1.66, 21.07], [1.964, 10.389, 19.215], [6.86, 2.619, 12.807], [9.085, 6.792, 20.1], [5.839, 1.249, 13.491], [2.458, 10.13, 17.396], [8.658, 2.347, 17.033], [0.605, 1.322, 19.396], [3.571, 9.009, 19.532], [8.929, 5.532, 18.517], [4.826, 8.057, 15.238], [7.018, 6.918, 18.491], [3.464, 9.035, 16.048], [7.307, 9.627, 19.358], [7.472, 1.583, 15.696], [2.528, 7.535, 16.658], [2.6, 6.179, 17.999], [5.785, 1.565, 20.514], [8.657, 2.015, 12.812], [4.005, 1.76, 14.175], [7.125, 6.283, 15.346], [4.634, 0.41, 15.49], [9.144, 5.485, 13.795], [6.367, 0.157, 16.406], [0.214, 9.628, 15.775], [4.772, 3.367, 12.82]]}, "structure_after_r2SCAN": {"cell_angstrom": [10.5, 10.5, 30.0], "elements": "Si Si O O O Si O Si Si O O Si O O Si O O O O O O Si O O Si Si Si Si O O O Si O O O O Si O Si O O O O O Si O O O Si O O Si O Si O O Si O O O Si O Si O O O O O Si O Si O O O O Hf O Hf O Hf O O Hf O Hf Hf O O Hf O O O Hf O Hf O Hf O O O Hf O Hf O Hf Hf O Hf O O O O O O O O O O O O Hf O O O O Hf Hf O O Hf O O O Hf Hf Hf O Hf O O Hf O O O O O O Ta Ta O O O Ta O O Ta O O Ta O O O Ta O O Ta O O O Ta O O", "tags": "0110110001000111101101101011110110011101111111001001001110100000110001002121111122221222211212122111112211122121112121212212121212222122211122111111111111111111111111111111", "positions_angstrom": [[5.265, 9.789, 6.311], [7.506, 5.806, 9.346], [9.34, 6.775, 17.492], [4.364, 3.748, 6.716], [8.624, 5.4, 10.434], [1.003, 7.149, 11.963], [2.082, 4.79, 7.366], [4.171, 7.804, 8.324], [0.012, 1.104, 7.038], [3.007, 1.072, 12.804], [4.382, 6.175, 8.044], [0.307, 8.926, 6.046], [2.952, 1.602, 7.521], [7.282, 4.371, 19.518], [9.122, 8.825, 11.341], [8.244, 2.059, 19.098], [3.679, 5.808, 11.904], [5.263, 8.869, 7.688], [10.33, 4.237, 11.793], [7.673, 8.469, 11.941], [6.665, 4.502, 8.836], [3.778, 7.377, 11.437], [1.787, 2.942, 9.214], [0.81, 10.486, 6.149], [9.899, 0.945, 12.438], [8.231, 9.89, 6.283], [7.575, 5.48, 14.105], [6.565, 7.318, 11.778], [1.078, 6.09, 13.175], [0.604, 1.692, 11.685], [0.596, 0.721, 8.536], [3.916, 4.209, 11.784], [0.653, 3.783, 14.326], [3.448, 6.298, 5.675], [4.139, 8.991, 5.385], [10.267, 8.143, 12.239], [2.2, 1.789, 11.589], [6.749, 2.788, 10.935], [2.056, 1.378, 8.854], [2.364, 8.006, 11.889], [9.284, 8.288, 9.843], [0.076, 0.19, 13.686], [6.534, 6.79, 10.219], [10.409, 2.233, 16.711], [10.198, 5.05, 10.38], [2.534, 3.373, 11.72], [1.498, 8.148, 5.255], [10.365, 4.466, 8.842], [1.093, 10.304, 14.882], [6.758, 9.815, 5.624], [2.825, 8.132, 7.466], [5.87, 3.421, 9.719], [8.307, 6.558, 8.136], [2.994, 7.885, 5.858], [3.912, 7.87, 9.891], [2.696, 0.919, 10.266], [0.04, 4.851, 13.301], [8.932, 0.849, 6.675], [9.282, 10.412, 11.368], [9.318, 9.075, 5.357], [3.603, 5.219, 6.936], [0.397, 2.699, 6.927], [4.455, 2.186, 7.322], [5.073, 0.924, 6.485], [4.594, 4.146, 10.33], [0.712, 6.32, 10.568], [5.297, 2.321, 8.721], [10.45, 8.149, 7.464], [1.056, 3.74, 8.036], [5.12, 7.956, 12.122], [9.045, 8.014, 8.294], [8.076, 9.159, 7.716], [1.983, 5.62, 24.901], [3.479, 5.932, 19.871], [8.979, 5.619, 24.897], [6.079, 7.19, 16.802], [1.433, 9.494, 21.104], [5.435, 5.229, 19.428], [6.863, 6.095, 12.777], [7.325, 2.807, 20.894], [8.972, 2.81, 24.957], [1.978, 0.369, 24.907], [0.23, 1.661, 24.535], [0.234, 0.407, 22.951], [1.519, 3.107, 15.916], [8.985, 9.498, 23.437], [8.984, 0.37, 24.909], [0.229, 3.134, 23.149], [3.731, 6.909, 24.533], [1.964, 1.171, 15.242], [5.941, 0.923, 18.119], [5.48, 8.059, 24.96], [7.302, 7.852, 20.746], [5.476, 0.369, 24.893], [9.435, 8.782, 17.216], [7.239, 0.402, 22.951], [1.982, 4.247, 23.43], [8.959, 3.985, 21.409], [3.318, 0.94, 19.823], [1.985, 3.368, 21.225], [3.808, 7.472, 21.178], [5.498, 3.95, 21.324], [8.976, 4.244, 23.431], [7.217, 5.656, 22.951], [0.319, 7.703, 20.836], [3.918, 2.696, 20.765], [8.782, 0.15, 17.723], [5.474, 4.249, 23.434], [1.983, 2.811, 24.958], [4.613, 6.007, 17.627], [1.981, 8.061, 24.959], [8.365, 4.075, 17.218], [-0.044, 9.133, 19.019], [5.48, 9.067, 21.333], [7.235, 8.38, 23.148], [2.363, 9.295, 14.684], [5.476, 5.617, 24.912], [9.042, 9.059, 21.295], [3.719, 0.4, 22.946], [1.903, 4.505, 17.276], [5.482, 9.491, 23.43], [5.473, 2.809, 24.958], [1.954, 7.094, 21.657], [3.732, 8.376, 23.14], [7.431, 8.874, 16.46], [3.726, 1.66, 24.527], [0.065, 2.91, 20.785], [3.728, 3.124, 23.132], [5.084, 9.088, 17.592], [7.23, 6.909, 24.535], [0.234, 8.38, 23.138], [0.235, 5.657, 22.946], [7.223, 3.129, 23.138], [9.052, 0.117, 19.836], [0.234, 6.913, 24.529], [1.982, 9.497, 23.432], [3.735, 5.653, 22.949], [5.175, 10.235, 19.678], [4.271, 3.573, 19.102], [10.22, 4.245, 19.23], [7.226, 1.663, 24.529], [8.986, 8.059, 24.961], [5.684, 6.619, 20.921], [7.166, 3.893, 14.06], [3.542, 3.091, 15.24], [1.122, 6.723, 19.154], [8.983, 1.503, 21.278], [1.888, 10.249, 19.418], [6.831, 2.554, 12.834], [8.988, 6.66, 20.313], [5.831, 1.214, 13.621], [2.412, 10.005, 17.589], [8.621, 2.229, 17.235], [0.524, 1.179, 19.622], [3.493, 8.884, 19.737], [8.832, 5.4, 18.728], [4.754, 7.884, 15.424], [6.939, 6.726, 18.662], [3.414, 8.887, 16.247], [7.229, 9.475, 19.548], [7.391, 1.482, 15.93], [2.466, 7.407, 16.882], [2.535, 6.012, 18.184], [5.698, 1.436, 20.71], [8.621, 1.864, 12.863], [3.996, 1.6, 14.316], [7.076, 6.148, 15.451], [4.619, 0.268, 15.634], [9.173, 5.488, 13.888], [6.334, 0.014, 16.628], [0.13, 9.512, 15.904], [4.824, 3.354, 12.846]]}, "run_times": ["melt and quench of 2 cells with the learned potential PET-MAD, 64 runs (172 atoms): 2,169 to 5,211 s each on 4 vCPUs (AMD EPYC, Intel Xeon).", "r²SCAN relaxation, 128 runs (172 atoms): 123 to 933 s each on 16 vCPUs (AMD EPYC, Intel Xeon).", "HSE06 single point, 4 runs (172 atoms): 501 to 856 s each on 16 vCPUs (AMD EPYC, Intel Xeon)."]}